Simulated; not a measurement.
{"formula": "C22H24N2O18", "space_group": "P-1", "property": "effective masses", "method": {"name": "r²SCAN+rVV10 without spin–orbit coupling or phonons, as the bare bands' conductivity masses, averaged over each edge's carriers at 300 K", "program": "The DFT code and BoltzTraP2 26.3.1"}, "notes": ["A carrier's mass is the harmonic mean over directions.", "The distance to the next band is the least at one k-point, among the states within 0.1 eV of the edge.", "A density-of-states mass gives the effective density of states at 300 K, and can lie under the conductivity mass where a band isn't parabolic.", "Values are capped at 50 mₑ. A heavier mass is only rough, and the interpolation's noise can make it far too light.", "Coordinates of k are in the reciprocal axes of the conventional cell.", "The remaining notes are on the crystal's structure and ground state.", "In a crystal of molecules, the gap in r²SCAN+rVV10 was typically 35 to 45% narrower than by G₀W₀ in our tests."], "caution": "Some of these results are doubtful; see the notes after them.", "values": {"electron_mass_mₑ": 4.5, "electron_masses_by_direction_mₑ": {"at 3° from b": 1.6, "at 12° from the normal to the bc plane": 23, "normal to the ab plane": "over 50"}, "electron_density_of_states_mass_mₑ": 6.6, "effective_density_of_conduction_states_at_300_K_per_cm3": 4.2e+20, "conduction_bottom_at": "zone-boundary point k = (0.5, 0.5, 0)", "distance_to_the_next_conduction_band_eV": 0.19, "hole_mass_mₑ": 48, "hole_masses_by_direction_mₑ": {"at 20° from [01−1]": 26, "at 24° from the normal to the ac plane": "over 50", "at 15° from a": "over 50"}, "hole_density_of_states_mass_mₑ": 18, "effective_density_of_valence_states_at_300_K_per_cm3": 1.9e+21, "valence_top_at": "zone-boundary point k = (0.5, 0.5, 0.5)", "distance_to_the_next_valence_band_eV": 0.01}, "structure": {"cell": {"a": 7.995, "b": 8.03, "c": 9.617, "alpha": 82.9, "beta": 76.32, "gamma": 74.3}, "sites": [["C", "2i", 0.0292, 0.4802, 0.0711], ["C", "2i", 0.1422, 0.0936, 0.4187], ["C", "2i", 0.2762, 0.4657, 0.451], ["C", "2i", 0.2922, 0.9397, 0.4397], ["C", "2i", 0.3164, 0.9071, 0.5805], ["C", "2i", 0.3989, 0.8395, 0.1781], ["C", "2i", 0.4099, 0.8334, 0.3326], ["C", "2i", 0.4266, 0.3267, 0.4886], ["C", "2i", 0.4493, 0.2946, 0.6291], ["C", "2i", 0.4518, 0.7352, 0.7751], ["C", "2i", 0.4517, 0.7725, 0.6183], ["H", "2i", 0.0031, 0.741, 0.1002], ["H", "2i", 0.0812, 0.5338, 0.8404], ["H", "2i", 0.0714, 0.6453, 0.5274], ["H", "2i", 0.1341, 0.3605, 0.0702], ["H", "2i", 0.137, 0.0128, 0.2391], ["H", "2i", 0.1385, 0.5987, 0.1958], ["H", "2i", 0.1893, 0.0019, 0.9785], ["H", "2i", 0.2089, 0.6356, 0.0199], ["H", "2i", 0.226, 0.9884, 0.6623], ["H", "2i", 0.2789, 0.1337, 0.8854], ["H", "2i", 0.3591, 0.3761, 0.7109], ["H", "2i", 0.4673, 0.2033, 0.0674], ["O", "2i", 0.0742, 0.1139, 0.306], ["O", "2i", 0.0808, 0.2001, 0.5118], ["O", "2i", 0.1763, 0.0849, 0.8963], ["O", "2i", 0.1676, 0.5468, 0.5603], ["O", "2i", 0.2487, 0.8882, 0.1439], ["O", "2i", 0.2606, 0.4988, 0.3262], ["O", "2i", 0.359, 0.6448, 0.8487], ["O", "2i", 0.4542, 0.1835, 0.1769], ["O", "2i", 0.4578, 0.2122, 0.9107], ["N", "2i", 0.0994, 0.623, 0.0988]], "relaxed_in": "r²SCAN+rVV10", "starting_structure": "a measured one from the Crystallography Open Database"}, "ground_state": {"method": "r²SCAN+rVV10", "program": "dft", "energy_above_hull_meV_per_atom": 124, "magnetic_order": "none"}, "notes_on_the_results": {"notes": ["The conduction band comes within 0.02 eV of its bottom at the zone-boundary point k = (0.5, 0.5, 0.5) too.", "Electrons, whose edge lies at the zone-boundary point k = (0.5, 0.5, 0): 1.62 mₑ at 3° from b, 23.3 at 12° from the normal to the bc plane and 1200 normal to the ab plane, with a harmonic mean of 4.53. Their band comes within 0.02 eV of that edge at the zone-boundary point k = (0.5, 0.5, 0.5), where the gap counts as direct. Their density-of-states mass, with all bands and valleys, is 6.56 mₑ. At the edge's own wavevector, the next band lies 0.31 eV higher. Among the states within 0.1 eV of the edge, that vertical distance falls to about 0.19 eV.", "Holes, whose edge lies at the zone-boundary point k = (0.5, 0.5, 0.5): 26.4 mₑ at 20° from [01−1], 70 at 24° from the normal to the ac plane and 100 at 15° from a, with a harmonic mean of 48.5. Their density-of-states mass, with all bands and valleys, is 18.0 mₑ. At the edge's own wavevector, the next band lies 0.10 eV lower. Among the states within 0.1 eV of the edge, that vertical distance falls to about 0.01 eV.", "HSE06 puts the valence top at zone-boundary point k = (0.5, 0.5, 0), so the holes' masses may differ from these."], "on_the_method": {"known_error": "We have no test on crystals of molecules or on bands as narrow as its electrons' and holes', whose masses depend strongly on the functional, and whose real carriers often hop as small polarons."}}, "run_times": {"this_property": ["r²SCAN+rVV10 single point with band energies, 6 runs (66 atoms, 18 k-points): from 18 s (bands at 1 k-point) to 1.8 min (bands at 320 k-points) on 16 vCPUs (Intel Xeon), summing to 5.0 min.", "BoltzTraP2, band interpolation and Boltzmann transport (66 atoms, 10 bands, 363 irreducible k-points): 4 s on 4 vCPUs (AMD EPYC).", "Together these used 80 vCPU-minutes."]}}